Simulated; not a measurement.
{"formula": "Hf3Zr3TaN8", "space_group": "R-3m", "property": "optical response and colour of a metal", "method": {"name": "r²SCAN", "program": "dft", "known_error": "In our tests on 21 metals, its reflectance near 633 nm missed the measured one by 4 percentage points in the median, but by 19 to 28 in copper, TiN and AuAl₂, and in an earlier test by 38 in VN."}, "notes": ["The spectrum is that of independent particles, without local fields or spin–orbit coupling. The free electrons' damping isn't calculated, but taken as 0.1 eV. The transitions between bands are smeared by 0.1 eV, and their lifetimes, which would smooth peaks and dips, are left out.", "A reflectance is a flat surface's at normal incidence, and the colour is that of its mirror reflection in daylight. They and ε are means over polarisations. The film is free-standing and has that mean ε, and the sunlight is AM1.5G. The sphere is far smaller than the wavelength, and a value for a range is a mean over photon energy. The dip is the lowest clear local minimum from 390 to 750 nm, and its place is only rough.", "The lowest plasmon is taken as the first energy at which ε₁ rises through zero with an ε₂ under 2, or under 5 if that zero is sharp. The strongest peak of energy loss can lie far higher."], "values": {"unscreened_plasma_energy_of_free_electrons_eV": 4.98, "polarisation_of_plasmon_and_onset": "none, as they are those of the mean ε", "lowest_plasmon_eV": 2.52, "interband_onset_eV": null, "width_of_clear_window_above_plasmon_eV": 0.21, "reflectance_percent": {"450 nm": 9, "550 nm": 68, "633 nm": 81, "650 nm": 81}, "permittivity_at_633_nm": {"ε1": -7.3, "ε2": 2.6}, "dip_in_reflectance": {"wavelength_nm": 470, "reflectance_percent": 4}, "interband_ε2": {"0.5 eV": 72, "0.75 eV": 28, "1 eV": 12, "1.25 eV": 9.8, "1.5 eV": 6.4, "2 eV": 2.1, "3 eV": 4.0, "5 eV": 3.1}, "plasmonic_quality_−ε1/ε2_at_633_nm": 2.8, "colour_CIELAB": {"L*": 84, "a*": 0, "b*": 73, "C*": 73}, "sunlight_absorbed_by_an_opaque_piece_percent": 31, "daylight_through_a_10_nm_film_percent": 79, "width_of_hyperbolic_range_eV": 0.0, "absorption_of_a_small_sphere_in_water_um2_per_um3": {"400 to 700 nm": 40, "700 to 1350 nm": 4.2}, "mean_interband_ε2_from_800_to_2500_nm": 20}, "structure": {"cell": {"a": 6.373, "c": 15.687}, "sites": [["Hf", "9d", 0.5, 0, 0.5], ["Zr", "9e", 0.5, 0, 0], ["Ta", "3b", 0, 0, 0.5], ["N", "6c", 0, 0, 0.2465], ["N", "18h", 0.1596, 0.8404, 0.5771]], "relaxed_in": "r²SCAN", "starting_structure": "a calculated one from the Alexandria database"}, "ground_state": {"method": "r²SCAN", "program": "dft", "energy_above_hull_meV_per_atom": 35, "magnetic_order": "none"}, "notes_on_the_results": {"notes": ["With the transitions between bands, the lowest plasmon lies at 2.52 eV, where the mean ε₁ rises through zero and ε₂, with the free electrons' part, is 1.1. By axis, the lowest plasmons are: 2.51 eV across c and 2.54 eV along c.", "Up to 8 eV, the mean ε₂ of the transitions between bands has a local peak of 5.9 at 3.3 eV. It is already over 1 at 0.3 eV, the lowest energy that is looked at, so no onset is given. But it falls under 1 higher up. Counting only energies below 5 eV, it stays there longest from 2.44 eV, and that stretch ends at 2.73 eV. It stays under 1 from the plasmon up to 2.73 eV, which is a clear window of 0.21 eV.", "At 633 nm, depending on the polarisation, it reflects 80% across c and 82% along c, a contrast of 2 points.", "Between 0.5 and 5 eV, a small sphere of it in water absorbs with its most prominent peak at 2.23 eV, where its cross-section for each volume is 150 μm² per μm³ and ε is −3.6 + 1.5i for the polarisation that absorbs most. The sphere's plasmon needs ε₁ near −3.5 and a small ε₂."]}, "run_times": {"this_property": ["r²SCAN single point with independent-particle optics (15 atoms, 7×7×7 k-mesh, 179 bands, k·p interpolation between the k-points): 2.0 min on 4 vCPUs (AMD EPYC)."]}}